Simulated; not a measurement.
{"formula": "BaB2Se6", "space_group": "Cmce", "property": "Seebeck coefficient against doping and temperature", "of": {"carriers": "holes"}, "method": {"name": "Boltzmann equation at a constant relaxation time, on r²SCAN's bands with spin–orbit coupling", "program": "The DFT code and BoltzTraP2 26.3.1", "known_error": "In our only tests with gaps over 1 eV in r²SCAN, on three oxides and TiCoSb, whose gaps reach 2.2 eV, it fell short of all 14 measured coefficients, typically by a third. Our checks add no k-points between the lines that a note describes, so a value can occasionally be off by several times what they show, above all where many bands cross near an edge, as in a supercell."}, "notes": ["Each mass is that of one parabolic band with as many holes and the same conductivity or Seebeck coefficient.", "The values without an axis are for grains of all orientations side by side.", "While one sign of carrier conducts, the coefficient depends on how the relaxation time changes with energy, and not on its length. The second set of values has scattering in proportion to the density of states, which in doped crystals missed measurements by more, nearly always falling short, and sometimes had the wrong sign.", "Doping only moves the Fermi level in the static crystal's bands, which is crude at 10²¹ per cm³. Phonon drag and polarons are left out, and whether the crystal can be so doped or so heated isn't calculated.", "The remaining notes are on the crystal's structure and ground state.", "The gap in r²SCAN is typically 20 to 30% too narrow, by our tests."], "structure": {"cell": {"a": 11.398, "b": 7.715, "c": 10.515}, "sites": [["Ba", "4a", 0, 0, 0], ["B", "8d", 0.3867, 0, 0], ["Se", "8f", 0, 0.0993, 0.3634], ["Se", "16g", 0.208, 0.1853, 0.5921]], "relaxed_in": "r²SCAN", "starting_structure": "a measured one from the Crystallography Open Database"}, "values": {"net_doping_per_cm3": [1e+18, 1e+19, 1e+20, 1e+21], "seebeck_coefficient_microvolt_per_K": {"300 K": [462, 269, 113, 41], "600 K": [581, 384, 205, 78], "900 K": [659, 462, 271, 115]}, "seebeck_coefficient_with_scattering_by_density_of_states_microvolt_per_K": {"300 K": [401, 208, 48, -14], "600 K": [495, 298, 114, -13], "900 K": [564, 366, 174, 15]}, "seebeck_coefficient_by_axis_microvolt_per_K": {"a": {"300 K": [468, 275, 118, 30], "600 K": [583, 387, 204, 64], "900 K": [654, 457, 265, 103]}, "b": {"300 K": [449, 255, 92, 59], "600 K": [565, 369, 194, 111], "900 K": [669, 472, 287, 161]}, "c": {"300 K": [464, 270, 116, 42], "600 K": [584, 388, 208, 77], "900 K": [659, 461, 270, 107]}}, "conductivity_over_relaxation_time_1e18_per_ohm_m_s": {"300 K": [0.036, 0.35, 3.1, 17], "600 K": [0.027, 0.27, 2.4, 14], "900 K": [0.018, 0.18, 1.7, 11]}, "conductivity_over_relaxation_time_by_axis_1e18_per_ohm_m_s": {"a": {"300 K": [0.032, 0.32, 2.9, 16], "600 K": [0.025, 0.25, 2.3, 13], "900 K": [0.017, 0.17, 1.6, 10]}, "b": {"300 K": [0.02, 0.2, 1.5, 6.8], "600 K": [0.013, 0.13, 1.1, 6.3], "900 K": [0.0089, 0.088, 0.82, 5.7]}, "c": {"300 K": [0.055, 0.54, 4.8, 28], "600 K": [0.042, 0.42, 3.8, 23], "900 K": [0.029, 0.29, 2.7, 18]}}, "undoped_seebeck_coefficient_microvolt_per_K": {"900 K": 82}, "undoped_seebeck_coefficient_with_scattering_by_density_of_states_microvolt_per_K": {"900 K": 777}, "undoped_seebeck_coefficient_by_axis_microvolt_per_K": {"a": {"900 K": 511}, "b": {"900 K": -384}, "c": {"900 K": null}}, "undoped_conductivity_over_relaxation_time_1e18_per_ohm_m_s": {"900 K": 2.2e-05}, "undoped_conductivity_over_relaxation_time_by_axis_1e18_per_ohm_m_s": {"a": {"900 K": 1.6e-05}, "b": {"900 K": 1.6e-05}, "c": {"900 K": 3.4e-05}}, "undoped_carriers_of_each_sign_per_cm3": {"900 K": 640000000000000.0}, "fermi_level_below_the_valence_band_top_eV": {"300 K": [-0.07, -0.01, 0.08, 0.26], "600 K": [-0.22, -0.1, 0.04, 0.23], "900 K": [-0.4, -0.22, -0.04, 0.18]}, "conductivity_mass_in_electron_masses": {"300 K": [0.79, 0.8, 0.92, 1.7], "600 K": [1.0, 1.1, 1.2, 2.0], "900 K": [1.5, 1.5, 1.6, 2.5]}, "seebeck_mass_in_electron_masses": {"300 K": [0.78, 0.79, 0.9, 1.4], "600 K": [0.98, 0.99, 1.1, 1.4], "900 K": [1.2, 1.2, 1.2, 1.4]}, "highest_power_factor_over_relaxation_time_1e10_W_per_m_K2_s": {"300 K": 4.3, "600 K": 12, "900 K": 17}, "doping_at_that_power_factor_per_cm3": {"300 K": 4e+20, "600 K": 3e+20, "900 K": 4e+20}, "seebeck_coefficient_at_that_power_factor_microvolt_per_K": {"300 K": 67, "600 K": 137, "900 K": 164}, "with_a_coefficient_of_at_least_100_microvolt_per_K": {"highest_power_factor_over_relaxation_time_1e10_W_per_m_K2_s": {"300 K": 3.9}, "doping_at_that_power_factor_per_cm3": {"300 K": 1e+20}, "seebeck_coefficient_at_that_power_factor_microvolt_per_K": {"300 K": 101}}, "gap_of_these_bands_eV": 2.05}, "ground_state": {"method": "r²SCAN", "program": "dft", "energy_above_hull_meV_per_atom": 4, "magnetic_order": "none"}, "notes_on_the_results": {"notes": ["The bands have a gap of 2.05 eV, against a gap of 2.05 eV without spin–orbit coupling.", "Within 0.3 eV of their top, the valence bands have maxima at the zone-boundary point k = (1, 0, 0) (one valley). Here k is in the reciprocal axes of the conventional cell. Valleys with a barrier of under 15 meV between them count as one. Where two bands cross, the interpolation can make the crossing look like a valley.", "The sums count the calculated bands' states within 1.2 eV of the band edges, with BoltzTraP2's limit on the Fermi function's argument (fd._FD_XMAX) set to 60. For the second set, our script finds the mean squared velocity at each energy in bins of 0.005 meV, on up to eight randomly shifted k-meshes.", "BoltzTraP2 interpolated the bands from 455 k-points that symmetry leaves distinct, and misses further points near the edges by about 1 meV. The crystal's lattice planes lie up to 10.5 Å apart, so each k-point near a band edge was put on a line of 12 across the zone, at right angles to those planes. As a check, the sums were repeated with lines of half as many, and with a Fourier series that is smoother from one line to the next, each time with other random shifts. That changes the given tables of Seebeck coefficients and conductivities by 5% or less, with a coefficient's size taken as at least 86 μV/K and at most 500. Any that it changes by over 5%, or doesn't give, is null, as is an axis's coefficient wherever its conductivity is. So is any mass or power factor that rests on one, or itself changes by over 10%, or whose best doping isn't settled.", "The undoped values hang on the gap, and the coefficient above all on the assumption that electrons and holes have the same relaxation time. At 900 K they hold only for a perfect crystal, since a real one's defects can outnumber so few carriers. At 300 and 600 K so few carriers cross the gap that they aren't given.", "The highest power factor is sought among the dopings of 10¹⁷ to 10²¹ per cm³ that give the coefficient the carriers' own sign, and leave the Fermi level within 0.5 eV of the gap. At 300 K its coefficient is under 100 μV/K in size, so the carriers' own conduction of heat would leave a poor thermoelectric."]}, "run_times": {"this_property": ["r²SCAN+SOC single point with band energies, 3 runs (18 atoms, 24 k-points): from 34 s (bands at 24 k-points) to 1.9 min (bands at 125 k-points) on 16 vCPUs (AMD EPYC), summing to 3.2 min.", "r²SCAN+SOC single point with band energies, 2 runs (18 atoms, 24 k-points): 2.8 min (bands at 151 k-points) and 5.9 min (bands at 152 k-points) on 16 vCPUs (Intel Xeon).", "BoltzTraP2, band interpolation and Boltzmann transport, 3 runs (18 atoms, 13 bands): from 11 s to 13 s (both of those: 455 irreducible k-points) on 4 vCPUs (AMD EPYC), summing to 36 s.", "BoltzTraP2, band interpolation and search for valleys (18 atoms, 13 bands, 158 irreducible k-points): 2 s on 4 vCPUs (AMD EPYC).", "Together these used 3.2 vCPU-hours."]}}